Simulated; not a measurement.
{"material": "amorphous Al₀.₆Sr₀.₄O₁.₃ on Ge", "family": "amorphous insulators on silicon, germanium and other cubic channels", "design": {"channel": "Ge", "host": "Al", "guest": "Sr", "share": 0.4, "nitrogen": 0}, "what": "one periodic stack of amorphous Al₀.₆Sr₀.₄O₁.₃ and Ge(001), with two interfaces", "formula": "Al36Sr24Ge88O94", "method": "A stack is periodic, with two abrupt interfaces on Ge(001), and has no native oxide, interlayer, hydrogen or fixed charge. The insulator has just enough extra anions to take the electrons of the faces' cut bonds. The insulator was melted and quenched between the faces by the learned potential PET-MAD, with every mass set to 25 u, under restraints that keep the channel whole, its back bonds free of anions, the anions apart and the film unpolarised. Then r²SCAN relaxed it for up to about eight steps at one k-point, with the channel's inner planes held, and lined up the two sides by the potentials at their atoms. The insulator's edges are medians over 6 cells of the glass alone, which PET-MAD quenched and r²SCAN relaxed. They are from PBE0 with 1/ε∞ of exact exchange, in one snapshot of PET-MAD's zero-point and 300 K vibrations. The channel's edges are HSE06's at r²SCAN's lattice, with the valence edge raised as spin–orbit coupling raises r²SCAN's. The code is our DFT code, but for the channel's lattice and spin–orbit shift and the glass's ε∞, which are VASP's.", "check_against_measurements": {"summary": "This method failed its check, against internal photoemission from one group on 12 channels and photoemission from seven groups on silicon. Between channels, a change in the insulator's conduction edge over the channel's valence edge was 0.68 eV off (root mean square), where 0.5 was allowed and predicting no change gives 0.70. A change of insulator was 0.69 eV off for electrons, against 0.64, and 0.87 for holes, against 0.92. Without silica, both were about twice as far off as predicting no change. Against internal photoemission, the conduction edges of insulators other than silica lay 0.5 eV too low on silicon, on average, and 0.5 eV too high on germanium. Barriers for holes were 0.7 eV too high on average, and Al₂O₃'s and HfO₂'s on silicon 0.9 to 2.3 eV too high. Nine of the alloy channels weren't compared, SiGe among them. The channel's gap, which the barrier for electrons subtracts, is unchecked, as are the density, the permittivity and the bonds.", "properties": {}}, "caveats": ["The potential feels no long-range field, and it sets where the ions near the interface end up, and so the interface's dipole. Melting eight pairs again in r²SCAN moved their mean barriers by up to 0.7 eV, and the standard errors leave that out.", "A stack has a gap if r²SCAN gives it over 0.3 eV at its one k-point. The others are averaged in, and the mean is unsound if they are the majority.", "By our own rule, a cell is partly crystallised if its cations' strongest Bragg peak is over half a perfect crystal's. Glassy ones have 0.15 to 0.4 of it, and some lie between.", "The hybrid's gaps of these glasses can miss those of real films by about 2 eV either way. Silica's is 9.9 eV against a measured 8.9 (Afanas'ev and Stesmans, 2000)."], "against_photoemission": "This very pair wasn't compared. In the check's Al₂O₃ on Ge, the insulator's conduction edge over the channel's valence edge is 0.58 eV above one group's measured value, and the barrier for holes is 0.48 eV above what follows from that group's gap of the insulator. This design may miss by another amount.", "this_stack": {"electron_barrier_ev": 2.239, "hole_barrier_ev": 3.299, "r2scan_gap_at_one_k_point_ev": 0.965}, "mean_of_all_stacks": {"electron_barrier_ev": 2.557, "hole_barrier_ev": 2.981, "percent_with_a_gap": 100.0}, "partly_crystallised": false, "strongest_bragg_peak_of_the_cations": 0.18, "mean_atom_of_the_channel_faces": {"bonds_to_insulator_anions": 2.062, "bonds_to_insulator_cations": 0.0, "bonds_along_the_face": 0.0, "share_with_under_four_bonds": 0.0}, "largest_force_left_ev_angstrom": 0.107, "quench_ps": 13.8, "structure_from_learned_potential": {"lattice_angstrom": [[11.361, 0.0, 0.0], [0.0, 11.361, 0.0], [0.0, 0.0, 33.934]], "sites_fractional": [["Ge", 0.039, 0.0312, 0.4087], ["Ge", 0.2394, 0.2448, 0.417], ["Ge", 0.9846, 0.4957, 0.4175], ["Ge", 0.2849, 0.7918, 0.4145], ["Ge", 0.481, 0.0174, 0.4137], ["Ge", 0.7972, 0.2655, 0.422], ["Ge", 0.5268, 0.5276, 0.424], ["Ge", 0.7302, 0.754, 0.4247], ["Ge", 0.1249, 0.3836, 0.3768], ["Ge", 0.3716, 0.1431, 0.3713], ["Ge", 0.1351, 0.8782, 0.3722], ["Ge", 0.3874, 0.631, 0.3787], ["Ge", 0.637, 0.3768, 0.3838], ["Ge", 0.8905, 0.1397, 0.3721], ["Ge", 0.6274, 0.8909, 0.379], ["Ge", 0.8685, 0.6383, 0.3804], ["Ge", 0.0102, 0.2621, 0.3319], ["Ge", 0.2552, 0.0065, 0.332], ["Ge", 0.9999, 0.751, 0.3359], ["Ge", 0.2556, 0.5072, 0.337], ["Ge", 0.511, 0.2616, 0.336], ["Ge", 0.7563, 0.0068, 0.336], ["Ge", 0.5079, 0.7575, 0.3359], ["Ge", 0.7516, 0.5033, 0.3376], ["Ge", 0.125, 0.125, 0.2929], ["Ge", 0.375, 0.375, 0.2929], ["Ge", 0.125, 0.625, 0.2929], ["Ge", 0.375, 0.875, 0.2929], ["Ge", 0.625, 0.125, 0.2929], ["Ge", 0.875, 0.375, 0.2929], ["Ge", 0.625, 0.625, 0.2929], ["Ge", 0.875, 0.875, 0.2929], ["Ge", 0.0, 0.0, 0.2511], ["Ge", 0.25, 0.25, 0.2511], ["Ge", 0.0, 0.5, 0.2511], ["Ge", 0.25, 0.75, 0.2511], ["Ge", 0.5, 0.0, 0.2511], ["Ge", 0.75, 0.25, 0.2511], ["Ge", 0.5, 0.5, 0.2511], ["Ge", 0.75, 0.75, 0.2511], ["Ge", 0.125, 0.375, 0.2092], ["Ge", 0.375, 0.125, 0.2092], ["Ge", 0.125, 0.875, 0.2092], ["Ge", 0.375, 0.625, 0.2092], ["Ge", 0.625, 0.375, 0.2092], ["Ge", 0.875, 0.125, 0.2092], ["Ge", 0.625, 0.875, 0.2092], ["Ge", 0.875, 0.625, 0.2092], ["Ge", 0.0, 0.25, 0.1674], ["Ge", 0.25, 0.0, 0.1674], ["Ge", 0.0, 0.75, 0.1674], ["Ge", 0.25, 0.5, 0.1674], ["Ge", 0.5, 0.25, 0.1674], ["Ge", 0.75, 0.0, 0.1674], ["Ge", 0.5, 0.75, 0.1674], ["Ge", 0.75, 0.5, 0.1674], ["Ge", 0.125, 0.125, 0.1255], ["Ge", 0.375, 0.375, 0.1255], ["Ge", 0.125, 0.625, 0.1255], ["Ge", 0.375, 0.875, 0.1255], ["Ge", 0.625, 0.125, 0.1255], ["Ge", 0.875, 0.375, 0.1255], ["Ge", 0.625, 0.625, 0.1255], ["Ge", 0.875, 0.875, 0.1255], ["Ge", 0.0091, 0.9912, 0.0865], ["Ge", 0.2547, 0.2408, 0.0835], ["Ge", 0.0035, 0.4963, 0.0797], ["Ge", 0.2465, 0.7542, 0.0813], ["Ge", 0.5023, 0.9967, 0.0812], ["Ge", 0.7538, 0.2457, 0.0836], ["Ge", 0.4939, 0.5084, 0.085], ["Ge", 0.7595, 0.7451, 0.0817], ["Ge", 0.1268, 0.3563, 0.041], ["Ge", 0.3668, 0.1113, 0.0381], ["Ge", 0.0934, 0.8506, 0.0402], ["Ge", 0.3742, 0.6279, 0.0389], ["Ge", 0.6229, 0.3812, 0.0484], ["Ge", 0.8855, 0.1113, 0.0458], ["Ge", 0.6382, 0.8731, 0.0405], ["Ge", 0.8806, 0.6215, 0.0337], ["Ge", 0.0097, 0.2159, 0.9997], ["Ge", 0.2041, 0.9979, 0.0008], ["Ge", 0.9432, 0.7278, 0.9719], ["Ge", 0.2709, 0.4652, 0.003], ["Ge", 0.4948, 0.2639, 0.0079], ["Ge", 0.7908, 0.9757, 0.9985], ["Ge", 0.529, 0.736, 0.999], ["Ge", 0.7226, 0.5045, 0.9986], ["Sr", 0.5141, 0.4455, 0.928], ["Al", 0.1697, 0.3527, 0.818], ["O", 0.3424, 0.1423, 0.5421], ["O", 0.613, 0.3817, 0.8608], ["O", 0.7338, 0.4153, 0.9543], ["O", 0.3078, 0.4183, 0.8999], ["O", 0.0432, 0.4939, 0.6509], ["Al", 0.1312, 0.049, 0.8883], ["O", 0.464, 0.9295, 0.5228], ["Sr", 0.4588, 0.6908, 0.5053], ["Sr", 0.1396, 0.4065, 0.5041], ["O", 0.1977, 0.8194, 0.7281], ["Al", 0.8753, 0.838, 0.5086], ["O", 0.2508, 0.1349, 0.9015], ["O", 0.063, 0.5581, 0.4574], ["Al", 0.7504, 0.8389, 0.7695], ["Al", 0.6108, 0.2361, 0.8768], ["O", 0.5978, 0.1122, 0.5605], ["O", 0.7908, 0.974, 0.872], ["Sr", 0.2501, 0.9583, 0.5034], ["Al", 0.2671, 0.9364, 0.6055], ["Al", 0.69, 0.2342, 0.5716], ["O", 0.1123, 0.5789, 0.8823], ["O", 0.0334, 0.5644, 0.7324], ["O", 0.7891, 0.1665, 0.4621], ["Al", 0.5924, 0.6299, 0.7607], ["Al", 0.7786, 0.6864, 0.5849], ["O", 0.7156, 0.57, 0.5551], ["O", 0.6524, 0.1989, 0.7669], ["O", 0.3021, 0.6895, 0.9167], ["O", 0.3041, 0.1723, 0.7055], ["Al", 0.3261, 0.266, 0.8887], ["Al", 0.4571, 0.0405, 0.5593], ["Al", 0.7688, 0.4452, 0.5332], ["O", 0.8582, 0.8645, 0.9679], ["Sr", 0.476, 0.2795, 0.4934], ["O", 0.0114, 0.7789, 0.5004], ["O", 0.5252, 0.1074, 0.4524], ["Sr", 0.9131, 0.5766, 0.7905], ["O", 0.5972, 0.3973, 0.7182], ["Al", 0.7444, 0.4404, 0.7275], ["O", 0.8252, 0.9918, 0.6481], ["Sr", 0.8337, 0.6876, 0.6827], ["O", 0.1165, 0.3325, 0.7006], ["O", 0.8954, 0.6207, 0.6101], ["Al", 0.8333, 0.0797, 0.9074], ["O", 0.8536, 0.4347, 0.6902], ["Sr", 0.5499, 0.5412, 0.6085], ["O", 0.3828, 0.9048, 0.4338], ["O", 0.0872, 0.7141, 0.8139], ["O", 0.2496, 0.8322, 0.5672], ["O", 0.4768, 0.8537, 0.8785], ["O", 0.0369, 0.3217, 0.8428], ["O", 0.0333, 0.7564, 0.659], ["Sr", 0.4806, 0.2375, 0.6584], ["Al", 0.04, 0.6334, 0.628], ["O", 0.6787, 0.7175, 0.6238], ["O", 0.8869, 0.3878, 0.4399], ["O", 0.2965, 0.2641, 0.8362], ["Sr", 0.0658, 0.8918, 0.7786], ["Sr", 0.4453, 0.0102, 0.9273], ["O", 0.7331, 0.5938, 0.7387], ["O", 0.4178, 0.9876, 0.6063], ["O", 0.429, 0.4536, 0.6594], ["Al", 0.1862, 0.6227, 0.8378], ["O", 0.2281, 0.9258, 0.6557], ["O", 0.1599, 0.0479, 0.59], ["O", 0.8499, 0.2043, 0.5768], ["O", 0.6135, 0.6556, 0.4401], ["Sr", 0.5098, 0.336, 0.7903], ["O", 0.791, 0.8714, 0.7198], ["O", 0.6007, 0.2222, 0.9717], ["Sr", 0.358, 0.9742, 0.7183], ["O", 0.0882, 0.7519, 0.958], ["O", 0.7636, 0.8154, 0.4713], ["Al", 0.4151, 0.7119, 0.8778], ["Al", 0.8709, 0.9894, 0.6971], ["Al", 0.7508, 0.2514, 0.9561], ["O", 0.2825, 0.3038, 0.4617], ["Al", 0.6397, 0.5327, 0.8486], ["O", 0.4731, 0.23, 0.9008], ["O", 0.3274, 0.0294, 0.7881], ["O", 0.3939, 0.3717, 0.9843], ["O", 0.204, 0.6128, 0.5207], ["Al", 0.4627, 0.4725, 0.7089], ["O", 0.8209, 0.1106, 0.7283], ["O", 0.8712, 0.8027, 0.7977], ["O", 0.5248, 0.8244, 0.9573], ["O", 0.6082, 0.1177, 0.8444], ["O", 0.9149, 0.411, 0.5405], ["Sr", 0.6522, 0.0002, 0.4972], ["O", 0.9735, 0.9884, 0.4523], ["Al", 0.7394, 0.0519, 0.8294], ["Sr", 0.2367, 0.436, 0.6298], ["O", 0.6739, 0.3285, 0.5284], ["O", 0.184, 0.5086, 0.9631], ["O", 0.1075, 0.1073, 0.9776], ["Sr", 0.2403, 0.6182, 0.7502], ["O", 0.8629, 0.9938, 0.5181], ["O", 0.7863, 0.5777, 0.8569], ["O", 0.1575, 0.1149, 0.4303], ["Al", 0.9669, 0.2648, 0.5488], ["O", 0.2728, 0.9236, 0.9601], ["Al", 0.2258, 0.5433, 0.9155], ["O", 0.2321, 0.7627, 0.4623], ["Sr", 0.9564, 0.7711, 0.8677], ["O", 0.1668, 0.619, 0.6015], ["Al", 0.2025, 0.8121, 0.9314], ["O", 0.4016, 0.6203, 0.5677], ["O", 0.7501, 0.2175, 0.9027], ["O", 0.3495, 0.4013, 0.7372], ["O", 0.5848, 0.533, 0.8005], ["O", 0.4771, 0.489, 0.4704], ["O", 0.8607, 0.1497, 0.8136], ["O", 0.6506, 0.3225, 0.6116], ["O", 0.8195, 0.8053, 0.5561], ["O", 0.5411, 0.614, 0.8818], ["O", 0.3277, 0.6852, 0.8364], ["O", 0.1922, 0.4962, 0.8077], ["Al", 0.2406, 0.2927, 0.7296], ["Sr", 0.6792, 0.7553, 0.9136], ["Al", 0.116, 0.6817, 0.4854], ["Al", 0.2316, 0.1828, 0.5777], ["O", 0.6099, 0.7756, 0.775], ["O", 0.2963, 0.2379, 0.62], ["Al", 0.2433, 0.1384, 0.8074], ["Sr", 0.1408, 0.1379, 0.6631], ["O", 0.9103, 0.2711, 0.9637], ["O", 0.0252, 0.9743, 0.7018], ["O", 0.9802, 0.1114, 0.891], ["Sr", 0.8592, 0.4024, 0.6221], ["Al", 0.9895, 0.1775, 0.8425], ["Sr", 0.9297, 0.9825, 0.5876], ["Al", 0.6666, 0.0686, 0.7397], ["Sr", 0.4896, 0.917, 0.8141], ["O", 0.113, 0.2865, 0.5686], ["O", 0.5669, 0.032, 0.7032], ["Sr", 0.6251, 0.9224, 0.6406], ["O", 0.4695, 0.6134, 0.7293], ["O", 0.1348, 0.8968, 0.8932], ["O", 0.8279, 0.3696, 0.7651], ["Sr", 0.912, 0.4625, 0.9038], ["O", 0.6959, 0.9812, 0.785], ["O", 0.8781, 0.6615, 0.9302], ["O", 0.1785, 0.2502, 0.7762], ["Al", 0.0122, 0.4512, 0.6998], ["Al", 0.9153, 0.096, 0.484], ["O", 0.1145, 0.0815, 0.8327], ["Al", 0.8059, 0.2209, 0.7681], ["O", 0.6182, 0.6119, 0.977], ["Al", 0.2566, 0.6759, 0.5658], ["Al", 0.12, 0.8556, 0.6853], ["O", 0.0066, 0.1995, 0.5047], ["O", 0.7759, 0.0733, 0.9562]]}, "structure_after_r2scan": {"lattice_angstrom": [[11.361, 0.0, 0.0], [0.0, 11.361, 0.0], [0.0, 0.0, 33.934]], "sites_fractional": [["Ge", 0.0337, 0.0249, 0.4089], ["Ge", 0.23, 0.2393, 0.4168], ["Ge", 0.9738, 0.4883, 0.4159], ["Ge", 0.2754, 0.7795, 0.4153], ["Ge", 0.4688, 0.0078, 0.4149], ["Ge", 0.7907, 0.2578, 0.4206], ["Ge", 0.5236, 0.5197, 0.4242], ["Ge", 0.7229, 0.7478, 0.4236], ["Ge", 0.1189, 0.3797, 0.3765], ["Ge", 0.3666, 0.1384, 0.372], ["Ge", 0.1306, 0.873, 0.3728], ["Ge", 0.3837, 0.6243, 0.3795], ["Ge", 0.6322, 0.3719, 0.3835], ["Ge", 0.8875, 0.134, 0.3718], ["Ge", 0.6209, 0.8876, 0.3798], ["Ge", 0.8629, 0.6344, 0.3795], ["Ge", 0.0062, 0.2576, 0.3314], ["Ge", 0.2507, 0.0022, 0.3322], ["Ge", 0.9972, 0.7478, 0.3352], ["Ge", 0.2522, 0.5034, 0.3364], ["Ge", 0.5068, 0.2567, 0.3355], ["Ge", 0.7519, 0.0027, 0.3356], ["Ge", 0.5035, 0.7536, 0.3361], ["Ge", 0.7476, 0.4991, 0.3367], ["Ge", 0.125, 0.125, 0.2929], ["Ge", 0.375, 0.375, 0.2929], ["Ge", 0.125, 0.625, 0.2929], ["Ge", 0.375, 0.875, 0.2929], ["Ge", 0.625, 0.125, 0.2929], ["Ge", 0.875, 0.375, 0.2929], ["Ge", 0.625, 0.625, 0.2929], ["Ge", 0.875, 0.875, 0.2929], ["Ge", 0.0, 0.0, 0.2511], ["Ge", 0.25, 0.25, 0.2511], ["Ge", 0.0, 0.5, 0.2511], ["Ge", 0.25, 0.75, 0.2511], ["Ge", 0.5, 0.0, 0.2511], ["Ge", 0.75, 0.25, 0.2511], ["Ge", 0.5, 0.5, 0.2511], ["Ge", 0.75, 0.75, 0.2511], ["Ge", 0.125, 0.375, 0.2092], ["Ge", 0.375, 0.125, 0.2092], ["Ge", 0.125, 0.875, 0.2092], ["Ge", 0.375, 0.625, 0.2092], ["Ge", 0.625, 0.375, 0.2092], ["Ge", 0.875, 0.125, 0.2092], ["Ge", 0.625, 0.875, 0.2092], ["Ge", 0.875, 0.625, 0.2092], ["Ge", 0.0, 0.25, 0.1674], ["Ge", 0.25, 0.0, 0.1674], ["Ge", 0.0, 0.75, 0.1674], ["Ge", 0.25, 0.5, 0.1674], ["Ge", 0.5, 0.25, 0.1674], ["Ge", 0.75, 0.0, 0.1674], ["Ge", 0.5, 0.75, 0.1674], ["Ge", 0.75, 0.5, 0.1674], ["Ge", 0.125, 0.125, 0.1255], ["Ge", 0.375, 0.375, 0.1255], ["Ge", 0.125, 0.625, 0.1255], ["Ge", 0.375, 0.875, 0.1255], ["Ge", 0.625, 0.125, 0.1255], ["Ge", 0.875, 0.375, 0.1255], ["Ge", 0.625, 0.625, 0.1255], ["Ge", 0.875, 0.875, 0.1255], ["Ge", 0.0079, 0.9916, 0.0864], ["Ge", 0.2525, 0.2402, 0.0835], ["Ge", 0.0009, 0.4967, 0.0805], ["Ge", 0.2452, 0.755, 0.0819], ["Ge", 0.4999, 0.9975, 0.0817], ["Ge", 0.7516, 0.2471, 0.0846], ["Ge", 0.4934, 0.5087, 0.0852], ["Ge", 0.7576, 0.7451, 0.0823], ["Ge", 0.1187, 0.3534, 0.0418], ["Ge", 0.3601, 0.1056, 0.0375], ["Ge", 0.0876, 0.8441, 0.0411], ["Ge", 0.3685, 0.6258, 0.0393], ["Ge", 0.618, 0.3766, 0.0485], ["Ge", 0.8781, 0.111, 0.0469], ["Ge", 0.6319, 0.8698, 0.0414], ["Ge", 0.8732, 0.6185, 0.0343], ["Ge", 0.0006, 0.2122, 0.0002], ["Ge", 0.1933, 0.9906, 0.0007], ["Ge", 0.9314, 0.7249, 0.9732], ["Ge", 0.2634, 0.462, 0.005], ["Ge", 0.4871, 0.26, 0.0096], ["Ge", 0.7835, 0.974, 0.0003], ["Ge", 0.5224, 0.7323, 0.0001], ["Ge", 0.7125, 0.5, 0.9984], ["Sr", 0.4987, 0.4288, 0.9283], ["Al", 0.1502, 0.3368, 0.8166], ["O", 0.3298, 0.1209, 0.5432], ["O", 0.5937, 0.3664, 0.8603], ["O", 0.7243, 0.4118, 0.9539], ["O", 0.2912, 0.4032, 0.8998], ["O", 0.0262, 0.4834, 0.6509], ["Al", 0.1118, 0.035, 0.8872], ["O", 0.4646, 0.9107, 0.5264], ["Sr", 0.5044, 0.6704, 0.5128], ["Sr", 0.1165, 0.3919, 0.5016], ["O", 0.1758, 0.7996, 0.7273], ["Al", 0.8619, 0.8288, 0.5082], ["O", 0.2323, 0.1203, 0.9], ["O", 0.0477, 0.548, 0.4571], ["Al", 0.7286, 0.823, 0.7689], ["Al", 0.5928, 0.2212, 0.8769], ["O", 0.5858, 0.095, 0.5663], ["O", 0.7717, 0.9587, 0.8734], ["Sr", 0.2552, 0.9362, 0.5019], ["Al", 0.2498, 0.9179, 0.6051], ["Al", 0.6754, 0.2206, 0.5733], ["O", 0.0965, 0.5633, 0.8828], ["O", 0.0163, 0.5421, 0.7337], ["O", 0.7762, 0.1583, 0.4609], ["Al", 0.5728, 0.6122, 0.7594], ["Al", 0.7624, 0.6722, 0.583], ["O", 0.6901, 0.5632, 0.5509], ["O", 0.6287, 0.1816, 0.7679], ["O", 0.2857, 0.677, 0.9162], ["O", 0.2826, 0.154, 0.7047], ["Al", 0.308, 0.2516, 0.8876], ["Al", 0.4461, 0.0231, 0.5617], ["Al", 0.7468, 0.4318, 0.5333], ["O", 0.8637, 0.8699, 0.9713], ["Sr", 0.4595, 0.2717, 0.4932], ["O", 0.9967, 0.7682, 0.5007], ["O", 0.5029, 0.0935, 0.4561], ["Sr", 0.8904, 0.5619, 0.7899], ["O", 0.5774, 0.3808, 0.7182], ["Al", 0.7251, 0.4232, 0.7267], ["O", 0.8046, 0.9782, 0.6485], ["Sr", 0.8125, 0.6708, 0.6806], ["O", 0.0956, 0.3142, 0.6988], ["O", 0.8805, 0.604, 0.6069], ["Al", 0.815, 0.0674, 0.9079], ["O", 0.8356, 0.4194, 0.69], ["Sr", 0.5321, 0.522, 0.6099], ["O", 0.3709, 0.8945, 0.4348], ["O", 0.0637, 0.6958, 0.8141], ["O", 0.2412, 0.8157, 0.5662], ["O", 0.4607, 0.835, 0.8779], ["O", 0.0179, 0.3059, 0.8416], ["O", 0.0095, 0.7415, 0.6583], ["Sr", 0.46, 0.216, 0.6567], ["Al", 0.0244, 0.6205, 0.6263], ["O", 0.6639, 0.6997, 0.6227], ["O", 0.8812, 0.3779, 0.4394], ["O", 0.2772, 0.2479, 0.835], ["Sr", 0.0463, 0.8731, 0.7776], ["Sr", 0.4281, 0.9962, 0.9247], ["O", 0.7137, 0.5767, 0.7378], ["O", 0.4003, 0.9709, 0.6084], ["O", 0.4078, 0.432, 0.6587], ["Al", 0.166, 0.6071, 0.8374], ["O", 0.207, 0.9073, 0.6552], ["O", 0.1424, 0.03, 0.5902], ["O", 0.8349, 0.189, 0.5782], ["O", 0.6144, 0.6435, 0.4402], ["Sr", 0.487, 0.3231, 0.7903], ["O", 0.772, 0.8533, 0.7195], ["O", 0.5892, 0.225, 0.9714], ["Sr", 0.337, 0.9562, 0.7167], ["O", 0.0774, 0.7357, 0.9589], ["O", 0.7497, 0.8076, 0.4713], ["Al", 0.3955, 0.695, 0.8768], ["Al", 0.8502, 0.9733, 0.6974], ["Al", 0.7399, 0.2462, 0.9558], ["O", 0.2706, 0.2995, 0.4619], ["Al", 0.6197, 0.5172, 0.8482], ["O", 0.4545, 0.2167, 0.9009], ["O", 0.3033, 0.0105, 0.7871], ["O", 0.3865, 0.3695, 0.9873], ["O", 0.1763, 0.5934, 0.5226], ["Al", 0.4419, 0.4527, 0.708], ["O", 0.7981, 0.0931, 0.729], ["O", 0.8483, 0.7884, 0.7979], ["O", 0.5149, 0.8202, 0.9584], ["O", 0.5883, 0.0982, 0.8466], ["O", 0.8913, 0.3977, 0.5428], ["Sr", 0.6407, 0.9938, 0.4976], ["O", 0.9637, 0.9817, 0.4519], ["Al", 0.7177, 0.0329, 0.8302], ["Sr", 0.2166, 0.4187, 0.6274], ["O", 0.656, 0.3115, 0.5298], ["O", 0.1782, 0.4986, 0.9641], ["O", 0.0977, 0.1028, 0.9788], ["Sr", 0.2204, 0.5989, 0.7489], ["O", 0.851, 0.9847, 0.5177], ["O", 0.7646, 0.5657, 0.858], ["O", 0.1505, 0.1093, 0.431], ["Al", 0.9489, 0.2522, 0.5492], ["O", 0.2559, 0.9142, 0.959], ["Al", 0.2114, 0.5295, 0.9156], ["O", 0.215, 0.7492, 0.462], ["Sr", 0.935, 0.7618, 0.8671], ["O", 0.1588, 0.6116, 0.6036], ["Al", 0.1864, 0.8, 0.931], ["O", 0.3888, 0.5996, 0.5664], ["O", 0.7332, 0.2065, 0.9029], ["O", 0.3277, 0.3838, 0.7365], ["O", 0.5658, 0.5187, 0.8002], ["O", 0.4839, 0.4779, 0.4717], ["O", 0.8374, 0.133, 0.8141], ["O", 0.6379, 0.3156, 0.6119], ["O", 0.8004, 0.7944, 0.5552], ["O", 0.5199, 0.5965, 0.8815], ["O", 0.3067, 0.6725, 0.8356], ["O", 0.1769, 0.4803, 0.8078], ["Al", 0.2192, 0.2753, 0.7281], ["Sr", 0.6564, 0.741, 0.9117], ["Al", 0.1004, 0.6688, 0.4859], ["Al", 0.2142, 0.164, 0.5769], ["O", 0.589, 0.7579, 0.7738], ["O", 0.2787, 0.2197, 0.6193], ["Al", 0.2218, 0.1221, 0.8062], ["Sr", 0.1213, 0.1194, 0.6616], ["O", 0.8991, 0.2674, 0.9645], ["O", 0.0048, 0.9573, 0.7021], ["O", 0.9614, 0.0974, 0.8909], ["Sr", 0.8469, 0.3864, 0.6216], ["Al", 0.9681, 0.1628, 0.8419], ["Sr", 0.9101, 0.9699, 0.5877], ["Al", 0.6437, 0.0525, 0.7402], ["Sr", 0.4643, 0.8947, 0.8126], ["O", 0.0947, 0.2698, 0.5695], ["O", 0.546, 0.0136, 0.7035], ["Sr", 0.6063, 0.9058, 0.6402], ["O", 0.4499, 0.5942, 0.7282], ["O", 0.1161, 0.8828, 0.8929], ["O", 0.8045, 0.3527, 0.7651], ["Sr", 0.8954, 0.4587, 0.9046], ["O", 0.6724, 0.9636, 0.7855], ["O", 0.8596, 0.6625, 0.9318], ["O", 0.1581, 0.2341, 0.775], ["Al", 0.9939, 0.4351, 0.6991], ["Al", 0.902, 0.0871, 0.483], ["O", 0.0932, 0.0663, 0.832], ["Al", 0.7823, 0.2042, 0.7685], ["O", 0.6074, 0.6069, 0.978], ["Al", 0.2446, 0.6586, 0.5643], ["Al", 0.0983, 0.8383, 0.6846], ["O", 0.9884, 0.1938, 0.5042], ["O", 0.7638, 0.0692, 0.9577]]}, "definitions": "The barrier for holes is the channel's valence edge less the insulator's, and that for electrons is the insulator's conduction edge less the channel's. By our own rule, the glass's valence edge passes over one filled level for every 20 anions, which in oxides usually puts it 0.2 to 0.7 eV under the highest, and with nitrogen can put it further. Its conduction edge passes over up to as many empty levels that are spread over fewer than ten atoms.", "run_times": ["r²SCAN and HSE06 on the channel's crystal in our DFT code (8 atoms): 44 s on 16 vCPUs (Intel Xeon).", "melt, quench and vibrations of the glass with PET-MAD, 6 runs (115 atoms): 1,566 to 2,793 s each on 4 vCPUs (AMD EPYC).", "r²SCAN relaxation of the glass in our DFT code, 6 runs (115 atoms): 110 to 306 s each on 16 vCPUs (AMD EPYC, Intel Xeon).", "levels of the glass in our DFT code, once with HSE06 and twice with dielectric-dependent PBE0, 6 runs (115 atoms): 234 to 694 s each on 16 vCPUs (AMD EPYC, Intel Xeon).", "melt and quench of the insulator on the channel with PET-MAD, 10 runs (242 atoms): 986 to 2,566 s each on 16 vCPUs (AMD EPYC).", "r²SCAN relaxation of the stack in our DFT code, 10 runs (242 atoms): 253 to 791 s each on 16 vCPUs (AMD EPYC, Intel Xeon)."]}